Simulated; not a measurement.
{"formula": "Sn2SeBrCl", "space_group": "P2/c", "property": "effective masses", "method": {"name": "r²SCAN+rVV10 without spin–orbit coupling or phonons, as the bare bands' conductivity masses, averaged over each edge's carriers at 300 K", "program": "The DFT code and BoltzTraP2 26.3.1", "known_error": "In our tests against HSE06 with spin–orbit coupling, r²SCAN's mean masses were 8% off for the electrons of 12 semiconductors and 13% off for the holes of nine, which were mostly too light."}, "notes": ["A carrier's mass is the harmonic mean over directions.", "The distance to the next band is the least at one k-point, among the states within 0.1 eV of the edge.", "Spin–orbit coupling on its heavy atoms can change the masses markedly.", "Coordinates of k are in the reciprocal axes of the conventional cell."], "caution": "The crystal's structure or ground state is in some doubt; see the notes after the results.", "structure": {"cell": {"a": 7.096, "b": 6.705, "c": 7.105, "beta": 111.31}, "sites": [["Sn", "4g", 0.2524, 0.3028, 0.0671], ["Se", "2e", 0, 0.4791, 0.25], ["Br", "2f", 0.5, 0.691, 0.25], ["Cl", "2a", 0, 0, 0]], "relaxed_in": "r²SCAN+rVV10", "starting_structure": "a calculated one from the Alexandria database"}, "values": {"electron_mass_mₑ": 0.35, "electron_masses_by_direction_mₑ": {"at 3° from [101]": 0.24, "along b": 0.37, "at 3° from [10−1]": 0.54}, "electron_density_of_states_mass_mₑ": 0.35, "effective_density_of_conduction_states_at_300_K_per_cm3": 5.2e+18, "conduction_bottom_at": "zone-boundary point k = (0, 0.5, 0)", "distance_to_the_next_conduction_band_eV": 0.6, "hole_mass_mₑ": 0.31, "hole_masses_by_direction_mₑ": {"normal to the bc plane": 0.16, "along b": 0.57, "along c": 0.68}, "hole_density_of_states_mass_mₑ": 0.37, "effective_density_of_valence_states_at_300_K_per_cm3": 5.7e+18, "valence_top_at": "Γ", "distance_to_the_next_valence_band_eV": 1.1}, "ground_state": {"method": "r²SCAN+rVV10", "program": "dft", "energy_above_hull_meV_per_atom": 100, "magnetic_order": "none"}, "notes_on_the_results": {"notes": ["The remaining notes are on the crystal's structure and ground state.", "At its size, the gap in r²SCAN+rVV10 is typically 20 to 40% too narrow, by our tests, and can be under half the real one."]}, "run_times": {"this_property": ["r²SCAN+rVV10 single point with band energies, 6 runs (10 atoms, 36 k-points): from 4 s (bands at 52 k-points) to 12 s (bands at 320 k-points) on 16 vCPUs (AMD EPYC), summing to 52 s.", "BoltzTraP2, band interpolation and Boltzmann transport (10 atoms, 2 bands, 816 irreducible k-points): 22 s on 4 vCPUs (Intel Xeon).", "Together these used 15 vCPU-minutes."]}}